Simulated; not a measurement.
{"formula": "Cr3Ni12Cu", "space_group": "P4/mmm", "property": "Bader charges", "method": {"name": "r²SCAN, with Bader's analysis of the density", "program": "our DFT code", "known_error": "In our tests on over 100 crystals, our DFT code's and VASP's mean charges of an element differed by 0.01 e in the median, and by about 0.3 e at most, in perchlorates, where our DFT code's match a calculation with all the electrons."}, "notes": ["Sites are numbered by element in the order of the structure's list, and are given only where an element's atoms differ by 0.05 e or more.", "A Bader charge is not an oxidation state: in a salt it's usually smaller, and in an alloy it also counts how the atoms share the space.", "Our own script averages the atoms' charges, and gives any maximum of the density on a bond between two like atoms of a non-metal or metalloid to those atoms.", "Electrons between the atoms, as in an electride, count as an atom's unless the density has a maximum there.", "The remaining notes are on the crystal's structure and ground state.", "r²SCAN puts the magnetic metals Cr, Fe and Co too low in energy beside many of their compounds, so one that has been made can seem unstable, most of all where that element is among its competing phases.", "r²SCAN can give a metal moments that are too large, or that the real one lacks, and can choose the wrong order."], "values": {"mean_charges_e": {"Cr": 0.85, "Ni": -0.21, "Cu": 0.02}, "charges_of_unlike_sites_e": {"Ni1": -0.29, "Ni2": 0.0, "Ni3": -0.28, "Ni4": -0.28, "Ni5": -0.15}, "mean_basin_volumes_Å3": {"Cr": 9.7, "Ni": 11.2, "Cu": 10.6}}, "structure": {"cell": {"a": 3.518, "c": 14.101}, "sites": [["Cr", "1a", 0, 0, 0], ["Cr", "2g", 0, 0, 0.2517], ["Ni", "1c", 0.5, 0.5, 0], ["Ni", "1d", 0.5, 0.5, 0.5], ["Ni", "2h", 0.5, 0.5, 0.2513], ["Ni", "4i", 0, 0.5, 0.1261], ["Ni", "4i", 0, 0.5, 0.3764], ["Cu", "1b", 0, 0, 0.5]], "relaxed_in": "r²SCAN", "starting_structure": "a calculated one from the Alexandria database"}, "ground_state": {"method": "r²SCAN", "program": "our DFT code", "energy_above_hull_meV_per_atom": 31, "magnetic_order": "ferrimagnetic"}, "run_times": {"this_property": ["Our DFT code, r²SCAN single point with Bader charges (16 atoms, 1,350 k-points, spin-polarised): 2.3 min on 16 vCPUs (AMD EPYC)."]}}